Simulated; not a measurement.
{"formula": "Ni2RuRh2", "space_group": "P-3m1", "property": "band gap", "method": {"name": "HSE06, without phonons or spin–orbit coupling", "program": "dft", "known_error": "In our tests HSE06 closed several narrow gaps, of up to 0.3 eV, and an optical one of 0.75 eV. A zero can also be false where the real crystal has a lower symmetry."}, "notes": ["The remaining notes are on the crystal's structure and ground state.", "r²SCAN can give a metal moments that are too large, or that the real one lacks, and can choose the wrong order."], "structure": {"cell": {"a": 2.638, "c": 10.491}, "sites": [["Ni", "2d", "1/3", "2/3", 0.4082], ["Ru", "1a", 0, 0, 0], ["Rh", "2d", "1/3", "2/3", 0.7927]], "relaxed_in": "r²SCAN", "starting_structure": "a calculated one from the Alexandria database"}, "values": {"band_gap_eV": 0.0}, "ground_state": {"method": "r²SCAN", "program": "dft", "energy_above_hull_meV_per_atom": 98, "band_gap_eV": 0.0, "magnetic_order": "antiferromagnetic"}, "notes_on_the_results": {"notes": ["HSE06's result is from a start with a U on the d or f orbitals (but none in the result), which ends 6 meV per atom below the usual start, with no atom moved."]}, "run_times": {"this_property": ["HSE06 single point with band energies, 2 runs (10 atoms, 144 k-points, bands at 8 k-points, spin-polarised): 86 s to 1.7 min each on 16 vCPUs (Intel Xeon).", "HSE06 single point (10 atoms, 144 k-points, spin-polarised): 2.0 min on 16 vCPUs (Intel Xeon).", "Together these used 81 vCPU-minutes."]}}